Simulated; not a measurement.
{"formula": "CaY2Cu4Ga2", "space_group": "C2/m", "property": "optical response and colour of a metal", "method": {"name": "r²SCAN", "program": "dft", "known_error": "In our tests on 21 metals, its reflectance near 633 nm missed the measured one by 4 percentage points in the median, but by 19 to 28 in copper, TiN and AuAl₂, and in an earlier test by 38 in VN."}, "notes": ["The spectrum is that of independent particles, without local fields or spin–orbit coupling. The free electrons' damping isn't calculated, but taken as 0.1 eV. The transitions between bands are smeared by 0.1 eV, and their lifetimes, which would smooth peaks and dips, are left out.", "A reflectance is a flat surface's at normal incidence, and the colour is that of its mirror reflection in daylight. They and ε are means over polarisations. The film is free-standing and has that mean ε, and the sunlight is AM1.5G. The sphere is far smaller than the wavelength, and a value for a range is a mean over photon energy.", "r²SCAN puts the filled d bands of Cu too high, so any transitions from them begin too low, in a true metal by some tenths of an eV.", "The lowest plasmon is taken as the first energy at which ε₁ rises through zero with an ε₂ under 2, or under 5 if that zero is sharp. The strongest peak of energy loss can lie far higher. Over 8 eV ε₁ often grazes zero, so the plasmon can be many eV wide, and another zero could have counted. Its energy hasn't been tested against measurement."], "values": {"unscreened_plasma_energy_of_free_electrons_eV": 3.64, "least_unscreened_plasma_energy_over_polarisations_eV": 2.58, "polarisation_of_plasmon_and_onset": "in the direction in which the crystal conducts best", "lowest_plasmon_eV": 12.83, "interband_onset_eV": null, "reflectance_percent": {"450 nm": 50, "550 nm": 64, "633 nm": 66, "650 nm": 66}, "permittivity_at_633_nm": {"ε1": -10, "ε2": 15}, "interband_ε2": {"0.5 eV": 71, "0.75 eV": 51, "1 eV": 44, "1.25 eV": 34, "1.5 eV": 26, "2 eV": 14, "3 eV": 5.4, "5 eV": 6.8}, "plasmonic_quality_−ε1/ε2_at_633_nm": 0.69, "colour_CIELAB": {"L*": 83, "a*": -2, "b*": 12, "C*": 13}, "sunlight_absorbed_by_an_opaque_piece_percent": 36, "daylight_through_a_10_nm_film_percent": 35, "width_of_hyperbolic_range_eV": 0.0, "absorption_of_a_small_sphere_in_water_um2_per_um3": {"400 to 700 nm": 30, "700 to 1350 nm": 4.3}, "mean_interband_ε2_from_800_to_2500_nm": 43}, "structure": {"cell": {"a": 10.12, "b": 4.201, "c": 8.237, "beta": 101.11}, "sites": [["Ca", "2a", 0, 0, 0], ["Y", "4i", 0.3779, 0, 0.621], ["Cu", "4i", 0.0861, 0, 0.6327], ["Cu", "4i", 0.262, 0, 0.9212], ["Ga", "4i", 0.3098, 0, 0.2323]], "relaxed_in": "r²SCAN", "starting_structure": "a calculated one from the Open Quantum Materials Database"}, "ground_state": {"method": "r²SCAN", "program": "dft", "energy_above_hull_meV_per_atom": 51, "magnetic_order": "none"}, "notes_on_the_results": {"notes": ["The free electrons' plasma energy is 3.64 eV (4.5 along b, 3.6 at 23° from c and 2.6 at 11° from a). The plasmon is given for light polarised in the direction in which the crystal conducts best. That polarisation's ε₁ first rises through zero at 2.97 eV, but with an ε₂ of 5.0 that is too damped to count as a plasmon. With such a loss a zero counts only if its width is under a fifth of its energy, and this one's width is 1.12 eV. The lowest zero that is sharp, or has little loss, is the plasmon at 12.83 eV.", "Up to 8 eV, the mean ε₂ of the transitions between bands has a local peak of 8.4 at 4.4 eV. For light polarised in the direction in which the crystal conducts best, the ε₂ of the transitions between bands is already over 1 at 0.3 eV, the lowest energy that is looked at, so no onset is given. A clear window, in which it stays under 1 just above the plasmon, is looked for only where the plasmon lies under 5 eV.", "Between 0.5 and 5 eV, a small sphere of it in water absorbs with its most prominent peak at 2.84 eV, where its cross-section for each volume is 48 μm² per μm³ and ε is −1.3 + 4.7i for the polarisation that absorbs most. By 5 eV that cross-section has risen further, to 74. The sphere's plasmon needs ε₁ near −3.5 and a small ε₂.", "From 2.97 eV to 4.83 eV, ε₁ is negative for one polarisation and positive for another, and that is the widest of several such stretches. But to count as hyperbolic it has to be larger in size than ε₂ in both, and no such range is 0.05 eV wide. Within that stretch it comes nearest at 3.23 eV, where ε is −2.2 + 5.9i at 43° from c and 2.0 + 5.4i at 32° from a."]}, "run_times": {"this_property": ["r²SCAN single point with independent-particle optics (9 atoms, 400 k-points, 200-point k-mesh for the optics, 134 bands, k·p interpolation between the k-points): 51 s on 16 vCPUs (AMD EPYC)."]}}